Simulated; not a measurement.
{"formula": "Tl3Ce2BiSe6", "space_group": "C2/m", "property": "refractive index and optical absorption", "method": {"name": "r²SCAN+rVV10 by independent particles, moved to HSE06's gap, without excitons, local fields, phonons or spin–orbit coupling", "program": "dft", "known_error": "In our test on PbTe, whose gap spin–orbit coupling nearly closes, this method falsely made it a solar cell of 28% efficiency."}, "notes": ["Spin–orbit coupling, which is left out, splits a partly filled f shell, and may change the gap and this spectrum markedly.", "The onsets share the error of HSE06's gap. We have no test on such magnets, and in our tests on 44 magnetic insulators of 3d metals HSE06 missed the measured gap by 0.7 eV on average.", "Coordinates of k are in the reciprocal axes of the conventional cell.", "The remaining notes are on the crystal's structure and ground state.", "r²SCAN leaves the 4f electron of trivalent Ce at the Fermi level, which can make an insulator a metal. A partly filled 4f shell has several states in r²SCAN, and a calculation can end in one that is up to 0.1 eV per atom above the lowest.", "The ground state's two gaps alone don't show whether spin–orbit coupling has inverted the bands.", "Beside the open 4f shell of trivalent Ce, Eu or Yb, the gap in r²SCAN+rVV10 usually opens at the 4f levels, and was 4 to 8 times too narrow in our tests on five oxides.", "With spin–orbit coupling a gap in r²SCAN+rVV10 is usually too narrow, unless the bands are inverted, so it needn't be nearer the real one than the gap without.", "r²SCAN+rVV10 can choose the wrong magnetic order, or give one to a crystal that really has none."], "caution": "Some of these results are doubtful; see the notes after them.", "values": {"refractive_index_at_long_wavelengths": 2.72, "electronic_permittivity": 7.37, "refractive_index_at_589_nm": 2.91, "refractive_index_at_589_nm_by_polarisation": {"along b": 2.9, "at 28° from a": 2.9, "at 10° from c": 2.93}, "birefringence_at_long_wavelengths": 0.023, "birefringence_at_589_nm": 0.036, "abbe_number": null, "onset_of_direct_absorption_at_1_per_μm_eV": 3.41, "onset_above_band_gap_eV": 2.01, "onset_of_direct_absorption_at_10_per_μm_eV": 3.74, "direct_absorption_at_589_nm_per_μm": 0, "efficiency_of_an_ideal_solar_cell_0.5_μm_thick_by_direct_absorption_percent": 3.0}, "structure": {"cell": {"a": 7.458, "b": 12.921, "c": 7.995, "beta": 108.11}, "sites": [["Tl", "2a", 0, 0, 0], ["Tl", "4g", 0, 0.3315, 0], ["Ce", "4h", 0, 0.1664, 0.5], ["Bi", "2d", 0, 0.5, 0.5], ["Se", "4i", 0.2407, 0, 0.7167], ["Se", "8j", 0.2369, 0.3343, 0.7138]], "relaxed_in": "r²SCAN+rVV10", "starting_structure": "a calculated one from the Alexandria database"}, "ground_state": {"method": "r²SCAN+rVV10", "program": "dft", "energy_above_hull_meV_per_atom": 3, "magnetic_order": "antiferromagnetic", "kind_of_order_is_decided_in_this_method": false}, "notes_on_the_results": {"notes": ["Spin–orbit coupling takes much of r²SCAN+rVV10's gap, so this spectrum, which lacks it, may be far from the real one.", "Every transition is moved up by 1.59 eV, which makes the least direct gap 2.12 eV, as in HSE06. The band gap in HSE06 is 1.39 eV, and without phonons nothing is absorbed between the two.", "The transition across r²SCAN+rVV10's least direct gap, at the zone-boundary point k = (0, 1, 0), is forbidden or nearly so: its Kane energy 2|p|²/m is under 0.01 eV. The first transition at that point whose mean Kane energy is 1 eV or more lies 1.48 eV higher.", "Direct absorption that is under 1 per μm, but can still matter in a thick piece, begins at the least direct gap of 2.12 eV.", "Some polarisation reaches 1 per μm at 3.35 eV, and at 3.44 eV all of them do, a spread of 0.09 eV. The first polarisation lies at 16° from a and the last along b, 90° apart.", "Up to 9 eV, the mean ε₂, smoothed by 0.1 eV, has a peak of 15 at 5.3 eV.", "The mean index rises by 0.1648 from 656 to 486 nm, for an Abbe number of 11.6, which doesn't count, since the crystal absorbs at or near those wavelengths.", "Sunlight (AM1.5G) offers 33.2 mA/cm² above the band gap of 1.39 eV, of which a film 500 nm thick on a mirror, with no reflection at its front, absorbs 3.2 by direct transitions. With only the radiative loss of a perfect absorber with that gap, a film's efficiency would be 3.0%. With so indirect a gap a real film also absorbs with a phonon's help, as silicon does, and could be far more efficient. That is as uncertain as the absorption near the edge.", "The shift exceeds the gap that it corrects, so the strength of the absorption near the edge is uncertain. Where that absorption is strong, the index is uncertain too, even at long wavelengths. In a magnet one shift for all transitions is crude, and those within an ion's own shell, which colour many such crystals, are missing. With Tl and Bi, spin–orbit coupling could lower the edge by anything from almost nothing to about 1.2 eV, and no value from this spectrum is corrected for that. If p, d or f levels of Tl and Bi form a band edge, spin–orbit coupling mixes them, which can brighten a weak or forbidden transition, though not one that parity forbids, and can shrink the spread between polarisations. r²SCAN+rVV10 misplaces the f levels of Ce, so the transitions from or to them are unreliable.", "The remaining notes are on the crystal's structure and ground state.", "The magnetic order is undecided, since the lowest states are too close to rank with confidence.", "The gap depends on the order: in r²SCAN+rVV10 and on the same k-points, another state, with a net moment of 2.0 μB per formula unit, has a gap that is 0.08 eV narrower."]}, "run_times": {"this_property": ["HSE06 single point with band energies (12 atoms, 3×3×3 k-mesh, bands at 8 k-points, spin-polarised): 9.5 min on 16 vCPUs (Intel Xeon).", "r²SCAN+rVV10 single point with independent-particle optics, 2 runs (12 atoms, 108 k-points, spin-polarised): 3.6 min (1 k-point for the optics, 44 empty bands) and 21 min (89 empty bands, k·p interpolation between the k-points) on 16 vCPUs (Intel Xeon).", "Together these used 9.0 vCPU-hours."]}}